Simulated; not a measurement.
{"formula": "RuIrGa2", "space_group": "P4/mmm", "property": "orbital make-up of the electronic states", "method": {"name": "r²SCAN, with Löwdin's projections of the states", "program": "our DFT code", "known_error": "In our tests on 61 crystals, our DFT code and VASP agreed within 0.05 eV on a centre and 1 point on a share nine times in ten, but another choice of orbitals often changes a share by 10 to 60% of itself, and typically moves a centre by 0.1 eV, or by 0.3 for an early metal's d and 0.7 for a metal's p."}, "notes": ["Our DFT code projects the states on free atoms' orbitals, made orthogonal by Löwdin's method, and our own script averages over energy, so counts and shares are approximate.", "A shell's centre is the mean energy of the middle 80% of its filled states, over all its element's atoms, and its marks are the means around their 10% and 90% points. Its count includes its share of the bonds, so a formally empty shell has one too.", "Energies are from the Fermi level, and states are counted down to −12 eV, or −17 for Ga 4s and Ga 4p. A shell may have gaps between its marks, so its centre is a mean and needn't be a level. Weight in a distant band can pull a mark far out, and the centre too.", "Densities of states are of both spins, and are converged to about 5%, except beside narrow peaks and in dips. Those at the Fermi level are averaged over about 0.1 eV, so beside a steep edge they take in its tail.", "The rest of the states lies in shells that aren't named, such as most elements' outer s, or in no orbital, as between the atoms. Most metals' empty p shells aren't projected on, so their neighbours' counts and shares take in part of that weight.", "These states are calculated without spin–orbit coupling, which would split Ir 5d."], "values": {"filled_shells": {"Ru 4d": {"electrons_per_atom": 7.5, "centre_eV": -2.06, "lower_mark_eV": -5.2, "upper_mark_eV": -0.5}, "Ir 5d": {"electrons_per_atom": 8.1, "centre_eV": -3.0, "lower_mark_eV": -5.8, "upper_mark_eV": -0.9}, "Ga 4s": {"electrons_per_atom": 0.9, "centre_eV": -7.87, "lower_mark_eV": -10.3, "upper_mark_eV": -4.8}, "Ga 4p": {"electrons_per_atom": 2.1, "centre_eV": -4.52, "lower_mark_eV": -8.7, "upper_mark_eV": -1.4}}, "states_at_the_fermi_level_per_eV_per_atom": 0.26, "mean_states_per_eV_per_atom_in_ranges_from_the_fermi_level": {"−1.5 to 0 eV": 0.91, "−0.3 to 0 eV": 0.52, "0 to 0.3 eV": 0.24, "0 to 1.5 eV": 0.2}, "shares_at_the_fermi_level_percent": {"Ru 4d": 44, "Ir 5d": 25, "Ga 4p": 18, "Ga 4s": 5, "the rest": 7}, "states_at_the_fermi_level_per_eV_per_atom_of_its_element": {"Ru 4d": 0.46, "Ir 5d": 0.26, "Ga 4s": 0.028, "Ga 4p": 0.094}}, "structure": {"cell": {"a": 4.249, "c": 3.014}, "sites": [["Ru", "1a", 0, 0, 0], ["Ir", "1c", 0.5, 0.5, 0], ["Ga", "2e", 0, 0.5, 0.5]], "relaxed_in": "r²SCAN", "starting_structure": "a calculated one from the Open Quantum Materials Database"}, "ground_state": {"method": "r²SCAN", "program": "our DFT code", "energy_above_hull_meV_per_atom": 17, "magnetic_order": "none"}, "notes_on_the_results": {"notes": ["Within 1.5 eV of the Fermi level the density of states, per eV and atom and averaged over about 0.1 eV, is highest (1.19) at −1.25 eV. It stays above half of that from −2.83 to −0.18 eV, which reaches beyond those 1.5 eV. Within 1.5 eV of the Fermi level it is lowest (0.16) at +0.75 eV.", "The remaining notes are on the crystal's structure and ground state.", "The crystal lies 17 meV per atom above another structure of this formula, one from the Materials Project in space group Fm-3m."]}, "run_times": {"this_property": ["Our DFT code, r²SCAN single point with density of states (4 atoms, 972 k-points, 5,632-point k-mesh for the density of states): 34 s on 4 vCPUs (Intel Xeon)."]}}